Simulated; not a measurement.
{"formula": "GeNb2Se4", "space_group": "P2_1/c", "property": "relaxed structure and formation energy", "method": {"name": "r²SCAN+rVV10", "program": "dft", "known_error": "On layered crystals in our tests, it missed measured formation enthalpies by 0.08 eV per atom and volumes by 1.9% on average. Its competing phases and elements may have used any of our builds. Put on one zero, their energies agreed within 0.13 meV per atom in nine of ten, but about one magnetic run in fifty ended in another state."}, "notes": ["A learned potential took the relaxation's first steps, and DFT finished it. No distortion of lower symmetry was looked for, except any that an order of spins or orbitals brings, so the crystal may be unstable against one.", "The hull is built from a list of measured and predicted phases of these elements, in the same method. Most of those were relaxed by a learned potential and then loosely by DFT, which in a few left the potential's cell as it was.", "In our tests the cohesive energies of 22 transition metals missed by 0.4 eV per atom on average, and a compound carries its elements' errors in proportion.", "A label such as Nb1 counts that element's sites, in the structure's order.", "The formation energy is relative to diamond Ge, bcc Nb and trigonal Se.", "Our list of phases has no other structure of this formula, so none was compared."], "caution": "Some of these results are doubtful; see the notes after them.", "structure": {"cell": {"a": 6.15, "b": 7.711, "c": 13.78, "beta": 108.56}, "sites": [["Ge", "4e", 0.2503, 0.1261, 0.2507], ["Nb", "4e", 0.1432, 0.0339, 0.7496], ["Nb", "4e", 0.3567, 0.7139, 0.7501], ["Se", "4e", 0.0551, 0.2389, 0.3816], ["Se", "4e", 0.1315, 0.7365, 0.3811], ["Se", "4e", 0.3683, 0.5145, 0.1182], ["Se", "4e", 0.4442, 0.0148, 0.1192]], "relaxed_in": "r²SCAN+rVV10", "before_relaxation": {"source": "a guess, made by putting other elements into another crystal's structure, and relaxing or resizing it with learned potentials", "space_group": "P2_1/c", "cell": {"a": 6.264, "b": 7.739, "c": 14.62, "beta": 107.22}, "sites": [["Ge", "4e", 0.25, 0.1244, 0.2501], ["Nb", "4e", 0.1419, 0.0333, 0.75], ["Nb", "4e", 0.3582, 0.7179, 0.7499], ["Se", "4e", 0.0422, 0.2391, 0.3718], ["Se", "4e", 0.126, 0.7385, 0.3715], ["Se", "4e", 0.3742, 0.51, 0.1283], ["Se", "4e", 0.4577, 0.0104, 0.1285]]}}, "values": {"formation_energy_eV_per_atom": -0.844, "energy_above_hull_meV_per_atom": 20, "cohesive_energy_eV_per_atom": 4.9, "band_gap_eV": 0.06, "gap_is_direct": false, "least_direct_gap_eV": 0.19, "density_g_per_cm3": 6.16, "volume_Å3_per_atom": 22.12, "magnetic_order": "none", "dimensions_of_bonding": 2, "is_polar": false, "nearest_neighbours_Å": {"Ge–Se": 2.61, "Nb–Se": 2.63}, "neighbours": {"Ge": "4 Se at 2.61 Å and 4 Nb (2 at 2.70 and 2 at 2.72 Å)", "Nb1 and Nb2": "6 Se at 2.63 to 2.79 Å, 2 Ge at 2.70 to 2.72 Å and 3 Nb (1 at 2.79 and 2 at 3.37 to 3.38 Å) [distorted NbSe₆ trigonal prism]", "Se1, Se2, Se3 and Se4": "1 Ge at 2.61 Å, 3 Nb at 2.63 to 2.79 Å and 1 Se at 3.12 to 3.13 Å"}, "lowest_mixture_of_other_formulas": [{"formula": "NbSe2", "space_group": "P6_3/mmc", "share_of_atoms": 0.857, "formation_energy_eV_per_atom": -1.009, "structure_is_from": "the Materials Project"}, {"formula": "Ge", "share_of_atoms": 0.143}], "energy_above_that_mixture_meV_per_atom": 20}, "notes_on_the_results": {"notes": ["With a gap as narrow as this crystal's, r²SCAN+rVV10 can put the wrong valley lowest, as it does in Ge.", "Through its 4 Se, Ge shares edges with 6 Nb. Through its 6 Se, each Nb shares a face with 1 Nb, and edges with 3 Ge and 4 Nb.", "The strongest bonds, judged by their lengths, form layers, and the shortest contact between those is Se–Se at 3.57 Å.", "No lower state came from starting with parallel spins.", "The band gap is indirect, from a point near k = (0.11, 0, −0.03) to a point near k = (0, 0.23, 0). At their nearest, the two edges' k-points lie 0.22 Å⁻¹ apart. The least direct gap lies at Γ. Here k is in the reciprocal axes of the conventional cell.", "In r²SCAN+rVV10, a gap as narrow as this crystal's is often half the real one, or less."]}, "run_times": {"relaxation_and_ground_state": ["The learned potential PET-MAD, first guess at the structure, which DFT may not use (28 atoms): 15 s on 4 vCPUs (Intel Xeon).", "r²SCAN+rVV10 single point, 5 runs (28 atoms): from 8 s (60 k-points, light settings) to 29 s (60 k-points, spin-polarised, light settings) on 16 vCPUs (AMD EPYC), summing to 1.8 min.", "r²SCAN+rVV10 relaxation, 3 runs (28 atoms): from 28 s (36 k-points, 4 steps) to 49 s (144 k-points, 5 steps) on 16 vCPUs (AMD EPYC), summing to 2.0 min.", "r²SCAN+rVV10 single point with band energies, 2 runs (28 atoms, 72 k-points): 27 s (bands at 25 k-points) and 58 s (bands at 145 k-points) on 16 vCPUs (AMD EPYC).", "Together these used 85 vCPU-minutes."]}}